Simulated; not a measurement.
{"formula": "MgRh2Zn2Ga2", "space_group": "R-3m", "property": "orbital make-up of the electronic states", "method": {"name": "r²SCAN, with Löwdin's projections of the states", "program": "our DFT code", "known_error": "In our tests on 61 crystals, our DFT code and VASP agreed within 0.05 eV on a centre and 1 point on a share nine times in ten, but another choice of orbitals often changes a share by 10 to 60% of itself, and typically moves a centre by 0.1 eV, or by 0.3 for an early metal's d and 0.7 for a metal's p."}, "notes": ["Our DFT code projects the states on free atoms' orbitals, made orthogonal by Löwdin's method, and our own script averages over energy, so counts and shares are approximate.", "A shell's centre is the mean energy of the middle 80% of its filled states, over all its element's atoms, and its marks are the means around their 10% and 90% points. Its count includes its share of the bonds, so a formally empty shell has one too.", "In our tests against measurement (in arXiv:1505.05245 and arXiv:2007.11150), r²SCAN put the d states of Zn and Cd 1.6 to 3.2 eV too high.", "Energies are from the Fermi level, and states are counted down to −12 eV, or −17 for Zn 3d, Ga 4s and Ga 4p. A shell may have gaps between its marks, so its centre is a mean and needn't be a level. Weight in a distant band can pull a mark far out, and the centre too.", "Densities of states are of both spins, and are converged to about 5%, except beside narrow peaks and in dips. Those at the Fermi level are averaged over about 0.1 eV, so beside a steep edge they take in its tail.", "The rest of the states lies in shells that aren't named, such as most elements' outer s, or in no orbital, as between the atoms. Most metals' empty p shells aren't projected on, so their neighbours' counts and shares take in part of that weight."], "values": {"filled_shells": {"Rh 4d": {"electrons_per_atom": 8.7, "centre_eV": -2.81, "lower_mark_eV": -4.9, "upper_mark_eV": -1.4}, "Zn 3d": {"electrons_per_atom": 10.0, "centre_eV": -7.58, "lower_mark_eV": -7.9, "upper_mark_eV": -7.1}, "Ga 4s": {"electrons_per_atom": 1.3, "centre_eV": -7.25, "lower_mark_eV": -9.3, "upper_mark_eV": -2.9}, "Ga 4p": {"electrons_per_atom": 2.7, "centre_eV": -3.69, "lower_mark_eV": -7.2, "upper_mark_eV": -0.6}}, "states_at_the_fermi_level_per_eV_per_atom": 0.43, "mean_states_per_eV_per_atom_in_ranges_from_the_fermi_level": {"−1.5 to 0 eV": 0.33, "−0.3 to 0 eV": 0.43, "0 to 0.3 eV": 0.4, "0 to 1.5 eV": 0.28}, "shares_at_the_fermi_level_percent": {"Rh 4d": 43, "Ga 4p": 37, "Ga 4s": 4, "Zn 3d": 1, "the rest": 15}, "states_at_the_fermi_level_per_eV_per_atom_of_its_element": {"Rh 4d": 0.65, "Zn 3d": 0.009, "Ga 4s": 0.061, "Ga 4p": 0.55}}, "structure": {"cell": {"a": 4.283, "c": 19.729}, "sites": [["Mg", "3a", 0, 0, 0], ["Rh", "6c", 0, 0, 0.2695], ["Zn", "6c", 0, 0, 0.1389], ["Ga", "6c", 0, 0, 0.4061]], "relaxed_in": "r²SCAN", "starting_structure": "a calculated one from the Alexandria database"}, "ground_state": {"method": "r²SCAN", "program": "our DFT code", "energy_above_hull_meV_per_atom": 63, "magnetic_order": "none"}, "notes_on_the_results": {"notes": ["Within 1.5 eV of the Fermi level the density of states, per eV and atom and averaged over about 0.1 eV, is highest (0.48) at the lower end of that range. Within 1.5 eV of the Fermi level it is lowest (0.18) at +1.20 eV.", "The remaining notes are on the crystal's structure and ground state.", "The crystal's relaxation began in space group C2/m with 7 atoms in the primitive cell, and ended within 0.03 Å of the higher symmetry of space group R-3m."]}, "run_times": {"this_property": ["Our DFT code, r²SCAN single point with density of states (7 atoms, 10×10×10 k-mesh, 19×19×19 k-mesh for the density of states): 49 s on 16 vCPUs (AMD EPYC)."]}}